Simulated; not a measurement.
{"formula": "SbICl6", "space_group": "P-1", "property": "refractive index and optical absorption", "method": {"name": "r²SCAN+rVV10 by independent particles, moved to HSE06's gap, without excitons, local fields, phonons or spin–orbit coupling", "program": "dft", "known_error": "In our tests on 54 crystals with direct gaps over 1.2 eV, it missed the refractive index measured below the gap by 3% on average, while Abbe numbers were about a quarter too high, and absorption near the edge was often only half the measured."}, "notes": ["Local fields would lower the index and the absorption most for light polarised perpendicular to its chains. If p, d or f levels of Sb and I form a band edge, spin–orbit coupling mixes them, which can brighten a weak or forbidden transition, though not one that parity forbids, and can shrink the spread between polarisations.", "The onsets share the error of HSE06's gap. In our tests on 31 oxides and halides of Zn, Cd, Ga, In, Ge, Sn or Sb, HSE06's gap was nearly always narrower than the measured one, by 0.55 eV on average.", "The remaining notes are on the crystal's structure and ground state.", "The gap of a halide in r²SCAN+rVV10 is typically 25 to 35% too narrow, by our tests.", "With spin–orbit coupling a gap in r²SCAN+rVV10 is usually too narrow, so it needn't be nearer the real one than the gap without."], "caution": "Some of these results are doubtful; see the notes after them.", "structure": {"cell": {"a": 6.538, "b": 7.08, "c": 6.817, "alpha": 105.85, "beta": 93.8, "gamma": 120.81}, "sites": [["Sb", "1a", 0, 0, 0], ["I", "1g", 0, 0.5, 0.5], ["Cl", "2i", 0.1433, 0.7247, 0.8989], ["Cl", "2i", 0.2328, 0.2083, 0.7959], ["Cl", "2i", 0.346, 0.2343, 0.2897]], "relaxed_in": "r²SCAN+rVV10", "starting_structure": "a calculated one from the Alexandria database"}, "values": {"refractive_index_at_long_wavelengths": 1.99, "electronic_permittivity": 3.95, "refractive_index_at_589_nm": 2.17, "refractive_index_at_589_nm_by_polarisation": {"at 25° from b": 1.87, "at 13° from a": 2.08, "at 40° from c": 2.5}, "birefringence_at_long_wavelengths": 0.447, "birefringence_at_589_nm": 0.632, "abbe_number": null, "onset_of_direct_absorption_at_1_per_μm_eV": 2.29, "onset_above_band_gap_eV": 0.02, "onset_of_direct_absorption_at_10_per_μm_eV": 2.62, "direct_absorption_at_589_nm_per_μm": 0, "efficiency_of_an_ideal_solar_cell_0.5_μm_thick_by_direct_absorption_percent": 15.9}, "ground_state": {"method": "r²SCAN+rVV10", "program": "dft", "energy_above_hull_meV_per_atom": 38, "magnetic_order": "none"}, "notes_on_the_results": {"notes": ["Every transition is moved up by 0.75 eV, which makes the least direct gap 2.27 eV, as in HSE06. That is also its band gap.", "The transition across r²SCAN+rVV10's least direct gap, at Γ, is weak: its Kane energy 2|p|²/m is 0.32 eV, as a mean over polarisations. The first transition at that point whose mean Kane energy is 1 eV or more lies 2.49 eV higher.", "Some polarisation reaches 1 per μm at 2.27 eV, and at 2.66 eV all of them do, a spread of 0.39 eV. The first polarisation lies at 44° from a and the last at 39° from b, 84° apart.", "Up to 9 eV, the mean ε₂, smoothed by 0.1 eV, has 6 peaks, of which the lowest in energy and the most prominent are 2.1 at 2.8 eV, 4.2 at 4.8 eV, 4.2 at 5.7 eV and 5.7 at 7.1 eV.", "The mean index rises by 0.3194 from 656 to 486 nm, for an Abbe number of 3.7, which doesn't count, since the crystal absorbs at or near those wavelengths.", "Sunlight (AM1.5G) offers 9.4 mA/cm² above the band gap of 2.27 eV, of which a film 500 nm thick on a mirror, with no reflection at its front, absorbs 8.7. With only the radiative loss of a perfect absorber with that gap, a film's efficiency would be 15.9%.", "Spin–orbit coupling, which is left out, narrows the least direct gap by 0.13 eV, and may move the onsets by as much.", "The remaining notes are on the crystal's structure and ground state.", "The crystal's relaxation moved far from the starting structure."]}, "run_times": {"this_property": ["HSE06 single point with band energies (8 atoms, 48 k-points, bands at 4 k-points): 10 s on 16 vCPUs (Intel Xeon).", "r²SCAN+rVV10 single point with independent-particle optics (8 atoms, 80 k-points, 82 bands, k·p interpolation between the k-points): 59 s on 4 vCPUs (Intel Xeon).", "r²SCAN+rVV10 single point with independent-particle optics (8 atoms, 80 k-points, 1 k-point for the optics, 16 empty bands): 37 s on 4 vCPUs (Intel Xeon).", "Together these used 9.1 vCPU-minutes."]}}